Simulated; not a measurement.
{"formula": "Rb2ZnMnCl6", "space_group": "Fm-3m", "property": "band gap", "method": {"name": "HSE06, without phonons or spin–orbit coupling", "program": "dft", "known_error": "We have no test on such magnets, and in our tests on 44 magnetic insulators of 3d metals HSE06 missed the measured gap by 0.7 eV on average."}, "notes": ["Whether the gap is direct is judged in the zone of the magnetic cell, which is twice as large as the crystal's primitive cell and folds its bands.", "Excitations within a partly filled d shell can absorb light far below this gap.", "The remaining notes are on the crystal's structure and ground state.", "r²SCAN+U+rVV10 can choose the wrong magnetic order, or give one to a crystal that really has none."], "structure": {"cell": {"a": 9.932}, "sites": [["Rb", "8c", 0.25, 0.25, 0.25], ["Zn", "4a", 0, 0, 0], ["Mn", "4b", 0.5, 0.5, 0.5], ["Cl", "24e", 0.2466, 0, 0]], "relaxed_in": "r²SCAN+U+rVV10 (U = 1.7 eV on Mn)", "starting_structure": "a calculated one from the Alexandria database"}, "values": {"band_gap_eV": 3.47, "gap_type": "direct", "least_direct_gap_eV": 3.47, "sizes_of_the_largest_moments_within_atomic_spheres_μB": {"Mn": 4.47}}, "ground_state": {"method": "r²SCAN+U+rVV10", "program": "dft", "energy_above_hull_meV_per_atom": 15, "band_gap_eV": 2.69, "magnetic_order": "antiferromagnetic"}, "run_times": {"this_property": ["HSE06 single point with band energies (20 atoms, 3×3×3 k-mesh, bands at 2 k-points, spin-polarised): 53 s on 16 vCPUs (Intel Xeon)."]}}